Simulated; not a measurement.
{"formula": "EuTi(BO3)2", "space_group": "R-3", "property": "refractive index and optical absorption", "method": {"name": "r²SCAN by independent particles, moved to HSE06's gap, without excitons, local fields, phonons or spin–orbit coupling", "program": "dft", "known_error": "Our tests don't cover a spectrum that fails its checks."}, "notes": ["Optical spectrum by independent particles, in the DFT code with r²SCAN, without excitons, local fields, phonons or spin–orbit coupling. Every transition is moved up by 0.83 eV, which makes the least direct gap 0.94 eV, as in HSE06. That is also its band gap.", "Coordinates of k are in the reciprocal axes of the conventional cell.", "The remaining notes are on the crystal's structure and ground state.", "r²SCAN can make the volume of a compound of divalent Eu 5% too small.", "r²SCAN puts europium's filled 4f states too high, so the real gap may be much wider than r²SCAN's.", "r²SCAN can choose the wrong magnetic order, or give one to a crystal that really has none."], "caution": "Some of these results are doubtful; see the notes after them.", "values": {"refractive_index_at_589_nm": null, "onset_of_direct_absorption_at_1_per_μm_eV": null}, "structure": {"cell": {"a": 4.891, "c": 16.067}, "sites": [["Eu", "3a", 0, 0, 0], ["Ti", "3b", 0, 0, 0.5], ["B", "6c", 0, 0, 0.2367], ["O", "18f", 0.0279, 0.4196, 0.9059]], "relaxed_in": "r²SCAN", "starting_structure": "a calculated one from the Open Quantum Materials Database"}, "ground_state": {"method": "r²SCAN", "program": "dft", "energy_above_hull_meV_per_atom": 6, "magnetic_order": "ferromagnetic"}, "notes_on_the_results": {"notes": ["The unshifted direct gap is under 0.15 eV. The dipoles grow as one over that gap, and a shift doesn't shrink them, so the absorption near the edge can be far too high. So none of the figures in these notes is given as a value.", "The transition across r²SCAN's least direct gap, at the zone-boundary point k = (0, 0.5, 1), is weak: its Kane energy 2|p|²/m is 0.03 eV, as a mean over polarisations (0.03 across c and 0.04 along c). No transition at that point up to 3.0 eV higher has a mean Kane energy of 1 eV. But absorption is strong just above that gap, from transitions at other k-points, so this one doesn't describe the edge, which is given no Kane energy.", "Averaged over polarisations, absorption reaches 1 per μm (10⁴ cm⁻¹) at 0.94 eV, which is at the band gap of 0.94 eV, and 10 per μm at 0.99 eV. At 589 nm (2.10 eV) there is none.", "Up to 8 eV, the mean ε₂, smoothed by 0.1 eV, has 5 peaks, of which the lowest in energy and the most prominent are 22 at 1.1 eV, 3.3 at 5.3 eV, 3.1 at 5.9 eV and 3.0 at 7.7 eV.", "With the ions held, the mean permittivity is 8.45 in the static limit, for a long-wave index of 2.91 and a birefringence of 0.277. At 589 nm the mean refractive index is 1.34 (1.50 across c and 0.94 along c), with a birefringence of 0.556. That photon's energy lies above the direct gap, so the index there is the real part of a complex one, and can change fast with the wavelength. The mean index rises by 0.7748 from 656 to 486 nm, for an Abbe number of 0.4, which doesn't count, since the crystal absorbs at or near those wavelengths.", "Sunlight (AM1.5G) offers 51.5 mA/cm² above the band gap of 0.94 eV, of which a film 500 nm thick on a mirror, with no reflection at its front, absorbs 32.9. With only the radiative loss of a perfect absorber with that gap, the film's efficiency would be 19.3%.", "The shift exceeds the gap that it corrects, so the strength of the absorption near the edge is uncertain. In a magnet one shift for all transitions is crude, and those within an ion's own shell, which colour many such crystals, are missing. r²SCAN misplaces the f levels of Eu, so the transitions from or to them are unreliable."]}, "run_times": {"this_property": ["HSE06 single point with band energies, 2 runs (10 atoms, 81 k-points, spin-polarised): 27 s (bands at 4 k-points) and 34 s (bands at 7 k-points) on 16 vCPUs (Intel Xeon).", "PBEsol+U single point (10 atoms, 25 k-points, spin-polarised): 8 s on 4 vCPUs (Intel Xeon).", "HSE06 single point (10 atoms, 81 k-points, spin-polarised): 23 s on 16 vCPUs (Intel Xeon).", "r²SCAN single point with independent-particle optics (10 atoms, 1,024 k-points, 83 bands, k·p interpolation between the k-points, spin-polarised): 61 s on 16 vCPUs (Intel Xeon).", "r²SCAN single point with independent-particle optics (10 atoms, 1,024 k-points, 1 k-point for the optics, 29 empty bands, spin-polarised): 68 s on 16 vCPUs (Intel Xeon).", "Together these used 57 vCPU-minutes."]}}